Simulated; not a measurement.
{"formula": "CuAu6Al3", "space_group": "P2_1/m", "property": "plasma frequency and Fermi velocity", "method": {"name": "r²SCAN", "program": "The DFT code and BoltzTraP2 26.3.1", "known_error": "In our tests on 28 metals, its plasma frequencies missed the measured ones by 13% in the median and were mostly too high, most of all in the magnets Fe and FeSn, at 1.7 and 2.6 times the measured."}, "notes": ["BoltzTraP2 interpolated the bands from 3347 irreducible k-points. The sums over the Fermi surface are at 300 K, without spin–orbit coupling. The plasma frequency is Drude's, unscreened. All electrons are taken to have one mean free path λ, which isn't calculated. Correlations that make electrons heavier are left out."], "structure": {"cell": {"a": 8.964, "b": 4.201, "c": 10.195, "beta": 115.81}, "sites": [["Cu", "2e", 0.1647, 0.25, 0.46], ["Au", "2e", 0.0103, 0.25, 0.666], ["Au", "2e", 0.1259, 0.25, 0.0224], ["Au", "2e", 0.4555, 0.25, 0.6903], ["Au", "2e", 0.6494, 0.25, 0.545], ["Au", "2e", 0.6575, 0.25, 0.9839], ["Au", "2e", 0.7802, 0.25, 0.3349], ["Al", "2e", 0.3236, 0.25, 0.8674], ["Al", "2e", 0.3444, 0.25, 0.2894], ["Al", "2e", 0.9696, 0.25, 0.1789]], "relaxed_in": "r²SCAN", "starting_structure": "a calculated one from the Alexandria database"}, "values": {"plasma_frequency_eV": 5.57, "rms_fermi_velocity_1e5_m_per_s": 9.03, "resistivity_times_mean_free_path_1e-16_ohm_m2": 15.1, "lowest_plasma_frequency_eV": 4.8, "highest_plasma_frequency_eV": 6.42, "resistivity_times_mean_free_path_along_best_axis_1e-16_ohm_m2": 11.4, "resistivity_times_mean_free_path_along_worst_axis_1e-16_ohm_m2": 19.8}, "ground_state": {"method": "r²SCAN", "program": "dft", "energy_above_hull_meV_per_atom": 64, "magnetic_order": "none"}, "notes_on_the_results": {"notes": ["The plasma frequency is 6.42 eV along b, 5.36 along c and 4.80 normal to the bc plane, with a root mean square of 5.57. On their own k-mesh, these sums have 0.25 states per eV and atom at the Fermi level.", "The resistivity times λ is 11.4 × 10⁻¹⁶ Ω m² along b, 16.6 at 2° from c and 19.8 at 2° from the normal to the bc plane, with a harmonic mean of 15.1."]}, "run_times": {"this_property": ["r²SCAN single point with band energies, 15 runs (20 atoms, 144 k-points): from 29 s (bands at 72 k-points) to 2.2 min (bands at 558 k-points) on 16 vCPUs (Intel Xeon), summing to 22 min.", "BoltzTraP2, band interpolation and Boltzmann transport, 4 runs (20 atoms): from 11 s (10 bands, 72 irreducible k-points) to 18 s (12 bands, 1,224 irreducible k-points) on 4 vCPUs (AMD EPYC), summing to 60 s.", "BoltzTraP2, band interpolation and Boltzmann transport (20 atoms, 12 bands, 3,347 irreducible k-points): 28 s on 32 vCPUs (AMD EPYC).", "Together these used 6.2 vCPU-hours."]}}